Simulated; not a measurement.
{"formula": "ScZr3C4", "space_group": "P2/c", "property": "electric field gradients and quadrupole couplings", "method": {"name": "r²SCAN", "program": "dft", "known_error": "In our tests on 74 crystals, 83 quadrupole couplings of various elements lay typically 10% from the measured ones, and within 25% four times in five, though small ones can be far off."}, "notes": ["The gradients are for atoms at rest. Vzz is the tensor's principal value of largest size. A coupling is the size of eQVzz/h, for the isotope's tabulated quadrupole moment Q (Stone, IAEA, INDC(NDS)-0833, 2021). A site's number counts its element's sites in the structure's order."], "caution": "Some of these results are doubtful; see the notes after them.", "structure": {"cell": {"a": 5.759, "b": 6.65, "c": 5.762, "beta": 109.52}, "sites": [["Sc", "2e", 0, 0.1241, 0.25], ["Zr", "2e", 0, 0.6265, 0.25], ["Zr", "2f", 0.5, 0.3736, 0.25], ["Zr", "2f", 0.5, 0.8764, 0.25], ["C", "4g", 0.2502, 0.3766, 0.5019], ["C", "4g", 0.2538, 0.1271, 0.9989]], "relaxed_in": "r²SCAN", "starting_structure": "a calculated one from the Alexandria database"}, "values": {"sites": {"Sc": {"Vzz_1e21_V_per_m2": 0.2, "asymmetry": 0.04, "Vzz_axis": "towards a neighbouring C", "isotope": "45Sc", "quadrupole_coupling_size_MHz": 1.07, "highest_NQR_line_MHz": 0.23}, "Zr1": {"Vzz_1e21_V_per_m2": -0.21, "asymmetry": 0.9, "isotope": "91Zr", "quadrupole_coupling_size_MHz": 0.893, "highest_NQR_line_MHz": 0.24}, "Zr2": {"Vzz_1e21_V_per_m2": 1.63, "asymmetry": 0.05, "isotope": "91Zr", "quadrupole_coupling_size_MHz": 6.95, "highest_NQR_line_MHz": 2.08}, "Zr3": {"Vzz_1e21_V_per_m2": -1.62, "asymmetry": 0.02, "isotope": "91Zr", "quadrupole_coupling_size_MHz": 6.9, "highest_NQR_line_MHz": 2.07}, "C1": {"Vzz_1e21_V_per_m2": 0.06, "asymmetry": 0.28}, "C2": {"Vzz_1e21_V_per_m2": -0.1, "asymmetry": 0.79}}}, "ground_state": {"method": "r²SCAN", "program": "dft", "energy_above_hull_meV_per_atom": 53, "magnetic_order": "none"}, "notes_on_the_results": {"notes": ["At Zr1, Zr2, Zr3, C1 and C2, a coarser mesh of k-points may change the gradient by up to a quarter, or by 0.04 × 10²¹ V/m² where it is small.", "Where the asymmetry is near 1, Vzz's sign and axis say little."]}, "run_times": {"this_property": ["r²SCAN single point with electric field gradients, 2 runs (16 atoms): 10 s (432 k-points) and 20 s (880 k-points) on 16 vCPUs (AMD EPYC)."]}}